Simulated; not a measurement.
{"formula": "Co5ZnGa4", "space_group": "P4/mmm", "property": "plasma frequency and Fermi velocity", "method": {"name": "r²SCAN", "program": "The DFT code and BoltzTraP2 26.3.1", "known_error": "In our tests on 28 metals, its plasma frequencies missed the measured ones by 13% in the median and were mostly too high, most of all in the magnets Fe and FeSn, at 1.7 and 2.6 times the measured."}, "notes": ["BoltzTraP2 interpolated the bands from 2820 irreducible k-points. The sums over the Fermi surface are at 300 K, without spin–orbit coupling. The plasma frequency is Drude's, unscreened. All electrons are taken to have one mean free path λ, which isn't calculated. Correlations that make electrons heavier are left out.", "These are the figures of the magnetic order that is given, and can change much with that order.", "The remaining notes are on the crystal's structure and ground state.", "r²SCAN puts the magnetic metals Cr, Fe and Co too low in energy beside many of their compounds, so one that has been made can seem unstable, most of all where that element is among its competing phases.", "r²SCAN can give a metal moments that are too large, or that the real one lacks, and can choose the wrong order."], "caution": "The crystal's structure or ground state is in some doubt; see the notes after the results.", "structure": {"cell": {"a": 2.882, "c": 14.089}, "sites": [["Co", "1a", 0, 0, 0], ["Co", "2g", 0, 0, 0.1991], ["Co", "2g", 0, 0, 0.3973], ["Zn", "1d", 0.5, 0.5, 0.5], ["Ga", "2h", 0.5, 0.5, 0.1003], ["Ga", "2h", 0.5, 0.5, 0.3019]], "relaxed_in": "r²SCAN", "starting_structure": "a calculated one from the Alexandria database"}, "values": {"plasma_frequency_eV": 3.28, "rms_fermi_velocity_1e5_m_per_s": 4.12, "resistivity_times_mean_free_path_1e-16_ohm_m2": 20.0, "lowest_plasma_frequency_eV": 2.84, "highest_plasma_frequency_eV": 3.48, "resistivity_times_mean_free_path_along_best_axis_1e-16_ohm_m2": 17.7, "resistivity_times_mean_free_path_along_worst_axis_1e-16_ohm_m2": 27.3}, "ground_state": {"method": "r²SCAN", "program": "dft", "energy_above_hull_meV_per_atom": 19, "magnetic_order": "antiferromagnetic"}, "notes_on_the_results": {"notes": ["The plasma frequency is 3.48 eV in the ab plane and 2.84 along c, with a root mean square of 3.28. On their own k-mesh, these sums have 0.28 states per eV and atom at the Fermi level.", "The resistivity times λ is 17.7 × 10⁻¹⁶ Ω m² in the ab plane and 27.3 along c, with a harmonic mean of 20.0.", "The remaining notes are on the crystal's structure and ground state.", "In its magnetic order, a distortion strains the crystal by up to 2.2%, which is averaged out in the structure that is given."]}, "run_times": {"this_property": ["r²SCAN single point with band energies, 18 runs (20 atoms, 392 k-points, spin-polarised): from 37 s (bands at 77 k-points) to 1.7 min (bands at 402 k-points) on 16 vCPUs (AMD EPYC), summing to 24 min.", "BoltzTraP2, band interpolation and Boltzmann transport, 5 runs (20 atoms, 20 bands): from 8 s (77 irreducible k-points) to 88 s (2,820 irreducible k-points) on 4 vCPUs (AMD EPYC), summing to 2.2 min.", "Together these used 6.7 vCPU-hours."]}}